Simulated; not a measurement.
{"formula": "Mg3CoAl3Si2", "space_group": "P-62m", "property": "Bader charges", "method": {"name": "r²SCAN, with Bader's analysis of the density", "program": "our DFT code", "known_error": "In our tests on over 100 crystals, our DFT code's and VASP's mean charges of an element differed by 0.01 e in the median, and by about 0.3 e at most, in perchlorates, where our DFT code's match a calculation with all the electrons."}, "notes": ["A Bader charge is not an oxidation state: in a salt it's usually smaller, and in an alloy it also counts how the atoms share the space.", "Our own script averages the atoms' charges, and gives any maximum of the density on a bond between two like atoms of a non-metal or metalloid to those atoms.", "Electrons between the atoms, as in an electride, count as an atom's unless the density has a maximum there.", "The remaining notes are on the crystal's structure and ground state.", "r²SCAN puts the magnetic metals Cr, Fe and Co too low in energy beside many of their compounds, so one that has been made can seem unstable, most of all where that element is among its competing phases."], "structure": {"cell": {"a": 6.882, "c": 3.567}, "sites": [["Mg", "3f", 0.3878, 0, 0], ["Co", "1a", 0, 0, 0], ["Al", "3g", 0.7592, 0, 0.5], ["Si", "2d", "1/3", "2/3", 0.5]], "relaxed_in": "r²SCAN", "starting_structure": "a calculated one from the Alexandria database"}, "values": {"mean_charges_e": {"Mg": 1.6, "Co": -3.76, "Al": 1.35, "Si": -2.54}, "mean_basin_volumes_Å3": {"Mg": 5.9, "Co": 30.6, "Al": 10.4, "Si": 33.5}}, "ground_state": {"method": "r²SCAN", "program": "our DFT code", "energy_above_hull_meV_per_atom": 119, "magnetic_order": "none"}, "run_times": {"this_property": ["Our DFT code, r²SCAN single point with Bader charges (9 atoms, 686 k-points): 40 s on 4 vCPUs (Intel Xeon)."]}}